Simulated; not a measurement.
{"formula": "MnAl2O4", "space_group": "Fd-3m", "property": "the elastic constants, and the bulk, shear and Young's moduli", "method": {"name": "small strains, starting from the crystal as relaxed in r²SCAN", "program": "our DFT code", "run_in": "r²SCAN", "as_run": ["Our DFT code strained the relaxed crystal, in r²SCAN."], "in_general": "The cell is strained slightly along each independent direction, its atoms are relaxed, and the elastic constants are read from the stresses, in the ground state's own method and magnetic order. The moduli are Hill's means for a dense polycrystal at 0 K. They say how a perfect crystal gives at first, and nothing of when it yields or breaks. Our DFT code, VASP or ABINIT gives the forces and stresses, and our own scripts fit the constants to them. Outside our DFT code they also relax the atoms, and they correct VASP's stress for its cutoff."}, "notes": ["Our DFT code strained the relaxed crystal, in r²SCAN."], "structure": {"origin_choice": 2, "cell": {"a": 8.195}, "sites": [["Mn", "8a", 0.125, 0.125, 0.125], ["Al", "16d", 0.5, 0.5, 0.5], ["O", "32e", 0.2663, 0.2663, 0.2663]], "relaxed_in": "r²SCAN", "starting_structure": "a calculated one from the Materials Project"}, "values": {"bulk_modulus_in_GPa": 200, "shear_modulus_in_GPa": 83, "Young's_modulus_in_GPa": 218}, "notes_on_the_results": {"notes": ["Elastic constants in GPa (atoms relaxed under strains of about 1%): C₁₁ = 277, C₁₂ = 162, C₄₄ = 106.", "A polycrystal, by Hill's mean: bulk modulus 200 GPa, shear modulus 82.7 GPa, Young's modulus 218 GPa, Poisson's ratio 0.32."]}, "run_times": {"this_calculation": ["Our DFT code, r²SCAN relaxation in a fixed cell for the elastic constants, 2 runs (14 atoms, 5×5×5 k-mesh, spin-polarised, 3 steps): 16 to 21 s each on 16 vCPUs (AMD EPYC).", "Our DFT code, r²SCAN relaxation in a fixed cell for the elastic constants (14 atoms, 5×5×5 k-mesh, spin-polarised, 3 steps): 12 s on 4 vCPUs (AMD EPYC).", "Together these used 11 vCPU-minutes."]}}